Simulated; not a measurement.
{"formula": "PrH2Br", "space_group": "R-3m", "property": "refractive index and optical absorption", "method": {"name": "r²SCAN+rVV10 by independent particles, moved to HSE06's gap, without excitons, local fields, phonons or spin–orbit coupling", "program": "our DFT code", "known_error": "We have no test with 4f electrons held in the core, and in our tests on 54 other crystals with direct gaps over 1.2 eV, it missed the refractive index measured below the gap by 3% on average."}, "notes": ["Local fields would lower the index and the absorption most for light polarised perpendicular to its layers. In our tests on four layered semiconductors, that index less the one within the layers was 0.2 to 0.6 too high, so a large birefringence may be half the real one, and a small one many times too small or of the wrong sign. The 4f electrons of Pr are held in the core, so every transition from or to them is missing, and the real crystal can absorb light below these onsets.", "The onsets share the error of HSE06's gap. In our tests on six semiconductors with 4f electrons in the core, HSE06's gap was narrower than the measured one, mostly an edge of absorption, by 0.35 eV on average and by up to 0.6.", "The remaining notes are on the crystal's structure and ground state.", "Pr is calculated as trivalent, with its 4f electrons held in the core, so their moment and levels are left out. Its PAW file is pslibrary's, regenerated with an added f projector that was set by agreement with VASP.", "The gap in r²SCAN+rVV10 is usually too narrow, but the 4f levels that are left out, above all Pr's and Tb's, can really lie inside a wide gap, and make the real one narrower still."], "values": {"refractive_index_at_long_wavelengths": 2.24, "electronic_permittivity": 5.02, "refractive_index_at_589_nm": 2.4, "refractive_index_at_589_nm_by_polarisation": {"across c": 2.48, "along c": 2.22}, "birefringence_at_long_wavelengths": 0.162, "birefringence_at_589_nm": 0.263, "abbe_number": null, "onset_of_direct_absorption_at_1_per_μm_eV": 2.74, "onset_above_band_gap_eV": 0.2, "onset_of_direct_absorption_at_10_per_μm_eV": 2.74, "direct_absorption_at_589_nm_per_μm": 0, "efficiency_of_an_ideal_solar_cell_0.5_μm_thick_by_direct_absorption_percent": 7.5}, "structure": {"cell": {"a": 3.96, "c": 31.477}, "sites": [["Pr", "6c", 0, 0, 0.1126], ["H", "6c", 0, 0, 0.1876], ["H", "6c", 0, 0, 0.453], ["Br", "6c", 0, 0, 0.2838]], "relaxed_in": "r²SCAN+rVV10", "starting_structure": "a calculated one, made by putting other elements into a structure from the Materials Project or the Crystallography Open Database and relaxing it with the learned potential PET-OMat"}, "ground_state": {"method": "r²SCAN+rVV10", "program": "our DFT code", "energy_above_hull_meV_per_atom": 0, "magnetic_order_without_4f_moments": "none"}, "notes_on_the_results": {"notes": ["Every transition is moved up by 0.42 eV, which makes the least direct gap 2.74 eV, as in HSE06. The band gap in HSE06 is 2.54 eV, and without phonons nothing is absorbed between the two.", "The transition across r²SCAN+rVV10's least direct gap, at Γ, is allowed: its Kane energy 2|p|²/m is 10.46 eV, as a mean over polarisations (16 across c and 0.00 along c). That is summed over the 2 transitions within about 0.03 eV of the lowest.", "Some polarisation reaches 1 per μm at 2.74 eV, and at 2.88 eV all of them do, a spread of 0.14 eV. By axis, it is first reached at 2.74 eV across c and 2.88 eV along c.", "Up to 10 eV, the mean ε₂, smoothed by 0.1 eV, has peaks of 1.8 at 2.9 eV, 4.9 at 5.5 eV and 7.8 at 6.9 eV.", "The mean index rises by 0.2411 from 656 to 486 nm, for an Abbe number of 5.8, which doesn't count, since the crystal absorbs at or near those wavelengths.", "Sunlight (AM1.5G) offers 5.7 mA/cm² above the band gap of 2.54 eV, of which a film 500 nm thick on a mirror, with no reflection at its front, absorbs 3.6 by direct transitions. With only the radiative loss of a perfect absorber with that gap, a film's efficiency would be 7.5%."]}, "run_times": {"this_property": ["Our DFT code, HSE06 single point with band energies (8 atoms, 100 k-points, bands at 3 k-points): 67 s on 16 vCPUs (Intel Xeon).", "Our DFT code, r²SCAN+rVV10 single point with independent-particle optics (8 atoms, 121 k-points, 59 bands, k·p interpolation between the k-points): 38 s on 4 vCPUs (Intel Xeon).", "Our DFT code, r²SCAN+rVV10 single point with independent-particle optics (8 atoms, 121 k-points, 1 k-point for the optics, 23 empty bands): 28 s on 4 vCPUs (Intel Xeon).", "Together these used 22 vCPU-minutes."]}}